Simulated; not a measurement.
{"formula": "YCoCuSi2", "space_group": "I-4m2", "property": "electric field gradients and quadrupole couplings", "method": {"name": "r²SCAN", "program": "dft", "known_error": "In our tests on 74 crystals, none a known magnet or with a U, 83 quadrupole couplings lay typically 10% from the measured ones, but small ones can be far off, and in four salts with nearly degenerate d orbitals Fe's Mössbauer splittings were mostly 1.6 to 3 times too large."}, "notes": ["The gradients are for atoms at rest. Vzz is the tensor's principal value of largest size. A coupling is the size of eQVzz/h, for the isotope's tabulated quadrupole moment Q (Stone, IAEA, INDC(NDS)-0833, 2021).", "The gradients are those of the magnetic state, whose order, uneven filling of the orbitals or slight distortion can give a site a gradient or an asymmetry that the structure's symmetry forbids. Where it makes a site's atoms differ, the largest is given. An NQR line leaves out the hyperfine field of that order, which would split it.", "The remaining notes are on the crystal's structure and ground state.", "r²SCAN puts the magnetic metals Cr, Fe and Co too low in energy beside many of their compounds, so one that has been made can seem unstable, most of all where that element is among its competing phases.", "r²SCAN can give a metal moments that are too large, or that the real one lacks, and can choose the wrong order."], "caution": "Some of these results are doubtful; see the notes after them.", "structure": {"cell": {"a": 3.926, "c": 9.879}, "sites": [["Y", "2a", 0, 0, 0], ["Co", "2c", 0, 0.5, 0.25], ["Cu", "2d", 0, 0.5, 0.75], ["Si", "4e", 0, 0, 0.3787]], "relaxed_in": "r²SCAN", "starting_structure": "a calculated one from the Alexandria database"}, "values": {"sites": {"Y": {"Vzz_1e21_V_per_m2": 0.36, "asymmetry": 0.0}, "Co": {"Vzz_1e21_V_per_m2": -3.84, "asymmetry": 0.0, "isotope": "59Co", "quadrupole_coupling_size_MHz": 39.0, "highest_NQR_line_MHz": 8.36}, "Cu": {"Vzz_1e21_V_per_m2": -0.88, "asymmetry": 0.0, "Vzz_axis": "along c", "isotope": "63Cu", "quadrupole_coupling_size_MHz": 4.7, "highest_NQR_line_MHz": 2.35}, "Si": {"Vzz_1e21_V_per_m2": 1.39, "asymmetry": 0.69}}}, "ground_state": {"method": "r²SCAN", "program": "dft", "energy_above_hull_meV_per_atom": 44, "magnetic_order": "ferromagnetic"}, "notes_on_the_results": {"notes": ["By Löwdin's projections, Cu's d orbitals hold 9.66 electrons, and dxy + dx²−y² − (dxz + dyz)/2 − dz² is −0.02, with z along the axis of Vzz. These counts move charge from anions to cations, so they compare only between sites with like neighbours, and to about 0.03 electron. A positive imbalance makes Vzz more positive, but uneven p orbitals, which aren't counted, often outweigh it.", "At Y, Co and Si, a coarser mesh of k-points may change the gradient by up to a quarter, or by 0.04 × 10²¹ V/m² where it is small."]}, "run_times": {"this_property": ["r²SCAN single point with electric field gradients, 2 runs (5 atoms, spin-polarised): 37 s (3,087 k-points) and 56 s (5,400 k-points) on 16 vCPUs (Intel Xeon).", "r²SCAN single point (5 atoms, 2,304 k-points, spin-polarised): 2.8 min on 4 vCPUs (Intel Xeon).", "Together these used 36 vCPU-minutes."]}}